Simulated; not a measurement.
{"formula": "Cs2Ba2US6", "space_group": "C2/m", "property": "refractive index and optical absorption", "method": {"name": "r²SCAN+rVV10 by independent particles, moved to HSE06's gap, without excitons, local fields, phonons or spin–orbit coupling", "program": "dft", "known_error": "In our tests on 54 crystals with direct gaps over 1.2 eV, it missed the refractive index measured below the gap by 3% on average, while Abbe numbers were about a quarter too high, and absorption near the edge was often only half the measured."}, "notes": ["The onsets share the error of HSE06's gap. In our three tests on gaps that end in an empty f level, HSE06 without spin–orbit coupling lay 0 to 1.1 eV above the measured optical gap.", "Coordinates of k are in the reciprocal axes of the conventional cell.", "The remaining notes are on the crystal's structure and ground state.", "The gap in r²SCAN+rVV10 is typically 20 to 30% too narrow, by our tests.", "With spin–orbit coupling a gap in r²SCAN+rVV10 is usually too narrow, so it needn't be nearer the real one than the gap without."], "caution": "Some of these results are doubtful; see the notes after them.", "values": {"refractive_index_at_long_wavelengths": 2.08, "electronic_permittivity": 4.32, "refractive_index_at_589_nm": 2.23, "refractive_index_at_589_nm_by_polarisation": {"nearly perpendicular to the ab plane": 2.15, "at 6° from a": 2.26, "along b": 2.28}, "birefringence_at_long_wavelengths": 0.088, "birefringence_at_589_nm": 0.129, "abbe_number": null, "onset_of_direct_absorption_at_1_per_μm_eV": 2.79, "onset_above_band_gap_eV": 0.36, "onset_of_direct_absorption_at_10_per_μm_eV": 2.89, "direct_absorption_at_589_nm_per_μm": 0, "efficiency_of_an_ideal_solar_cell_0.5_μm_thick_by_direct_absorption_percent": 6.8}, "structure": {"cell": {"a": 7.724, "b": 12.888, "c": 8.351, "beta": 108.25}, "sites": [["Cs", "4g", 0, 0.1796, 0], ["Ba", "4h", 0, 0.3373, 0.5], ["U", "2c", 0, 0, 0.5], ["S", "4i", 0.2059, 0, 0.3111], ["S", "8j", 0.2026, 0.1416, 0.6843]], "relaxed_in": "r²SCAN+rVV10", "starting_structure": "a calculated one from the Alexandria database"}, "ground_state": {"method": "r²SCAN+rVV10", "program": "dft", "energy_above_hull_meV_per_atom": 59, "magnetic_order": "none"}, "notes_on_the_results": {"notes": ["Every transition is moved up by 1.17 eV, which makes the least direct gap 2.43 eV, as in HSE06. That is also its band gap.", "The transition across r²SCAN+rVV10's least direct gap, at the zone-boundary point k = (0, 1, 0), is forbidden or nearly so: its Kane energy 2|p|²/m is under 0.01 eV. The first transition at that point whose mean Kane energy is 1 eV or more lies 2.64 eV higher.", "Direct absorption that is under 1 per μm, but can still matter in a thick piece, begins at the least direct gap of 2.43 eV.", "The polarisations' onsets lie close together: their spread, from where one reaches 1 per μm to where all do, is 0.05 eV.", "Up to 9 eV, the mean ε₂, smoothed by 0.1 eV, has peaks of 3.1 at 3.3 eV, 2.9 at 3.7 eV, 7.8 at 5.5 eV and 4.8 at 8.3 eV.", "The mean index rises by 0.1931 from 656 to 486 nm, for an Abbe number of 6.4, which doesn't count, since the crystal absorbs at or near those wavelengths.", "Sunlight (AM1.5G) offers 7.0 mA/cm² above the band gap of 2.43 eV, of which a film 500 nm thick on a mirror, with no reflection at its front, absorbs 3.5. With only the radiative loss of a perfect absorber with that gap, a film's efficiency would be 6.8%.", "With an empty 5f shell, the real absorption can begin far under HSE06's gap. UO₃'s begins about 1 eV under it (Wei et al., Chem. Sci. 16, 6744, 2025), and uranyl salts absorb from 2.5 eV (Skrodzki et al., Sci. Rep. 8, 11629, 2018), though our HSE06 gives UO₂F₂ a gap of 5.0 eV. If p, d or f levels of uranium form a band edge, spin–orbit coupling mixes them, which can brighten a weak or forbidden transition, though not one that parity forbids. r²SCAN+rVV10 misplaces the f levels of uranium, so the transitions from or to them are unreliable.", "Spin–orbit coupling, which is left out, narrows the least direct gap by 0.23 eV, and may move the onsets by as much."]}, "run_times": {"this_property": ["HSE06 single point with band energies (11 atoms, 45 k-points, bands at 5 k-points): 6.3 min on 16 vCPUs (AMD EPYC).", "r²SCAN+rVV10 single point with independent-particle optics (11 atoms, 45 k-points, 134 bands, k·p interpolation between the k-points): 64 s on 4 vCPUs (AMD EPYC).", "r²SCAN+rVV10 single point with independent-particle optics (11 atoms, 45 k-points, 1 k-point for the optics, 41 empty bands): 44 s on 4 vCPUs (AMD EPYC).", "Together these used 1.8 vCPU-hours."]}}